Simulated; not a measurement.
{"formula": "NiPtO4", "space_group": "I4_1md", "property": "electric field gradients and quadrupole couplings", "method": {"name": "r²SCAN+U (U = 2.4 eV on Ni)", "program": "our DFT code", "known_error": "In our tests on 74 crystals, none a known magnet or with a U, 83 quadrupole couplings lay typically 10% from the measured ones, but small ones can be far off, and in four salts with nearly degenerate d orbitals Fe's Mössbauer splittings were mostly 1.6 to 3 times too large."}, "notes": ["The gradients are for atoms at rest. Vzz is the tensor's principal value of largest size. A coupling is the size of eQVzz/h, for the isotope's tabulated quadrupole moment Q (Stone, IAEA, INDC(NDS)-0833, 2021). A site's number counts its element's sites in the structure's order.", "Spin–orbit coupling is left out, which can move the gradients at and beside Pt. In our tests it moved some heavy elements' by next to nothing, and Bi's in Bi₂Se₃ by over half.", "The gradient at Ni is less sure than the known error says. In our repeats of gradients over 0.3 × 10²¹ V/m² that passed our other checks, our DFT code's and VASP's sizes differed by over a quarter at 17 of 48 sites of Ni and 12 of 44 of Ir, against 4% of all others.", "The gradients are those of the magnetic state, whose order, uneven filling of the orbitals or slight distortion can give a site a gradient or an asymmetry that the structure's symmetry forbids. Where it makes a site's atoms differ, the largest is given. An NQR line leaves out the hyperfine field of that order, which would split it.", "The remaining notes are on the crystal's structure and ground state.", "r²SCAN+U can choose the wrong magnetic order, or give one to a crystal that really has none."], "caution": "Some of these results are doubtful; see the notes after them.", "values": {"sites": {"Ni": {"Vzz_1e21_V_per_m2": 1.28, "asymmetry": 0.97, "isotope": "61Ni", "quadrupole_coupling_size_MHz": 5.03, "highest_NQR_line_MHz": 2.88}, "Pt": {"Vzz_1e21_V_per_m2": null}, "O1": {"Vzz_1e21_V_per_m2": -9.64, "asymmetry": 0.96, "Vzz_axis": "at right angles to c", "isotope": "17O", "quadrupole_coupling_size_MHz": 5.97, "highest_NQR_line_MHz": 1.59}, "O2": {"Vzz_1e21_V_per_m2": -12.7, "asymmetry": 0.48, "Vzz_axis": "at right angles to c", "isotope": "17O", "quadrupole_coupling_size_MHz": 7.88, "highest_NQR_line_MHz": 2.27}}}, "structure": {"cell": {"a": 6.282, "c": 6.188}, "sites": [["Ni", "4a", 0, 0, 0], ["Pt", "4a", 0, 0, 0.4868], ["O", "8b", 0, 0.1923, 0.7418], ["O", "8b", 0, 0.1968, 0.243]], "relaxed_in": "r²SCAN+U (U = 2.4 eV on Ni)", "starting_structure": "a calculated one from the Alexandria database"}, "ground_state": {"method": "r²SCAN+U", "program": "our DFT code", "energy_above_hull_meV_per_atom": 36, "magnetic_order": "ferromagnetic"}, "notes_on_the_results": {"notes": ["In 10²¹ V/m², Vzz comes out as −8.25 (asymmetry 0.61) at Pt. That isn't given as a value, since it's what is left of large parts that cancel, on which our codes have disagreed.", "By Löwdin's projections, O1's p orbital along the axis of Vzz holds 1.74 electrons, and the two across it 1.57 each on average; O2's p orbital along the axis of Vzz holds 1.82 electrons, and the two across it 1.55 each on average. These counts move charge from anions to cations, so they compare only between sites with like neighbours, and to about 0.03 electron. In our tests such counts followed large changes of a gradient, but not always those of about 10%.", "At Ni, a coarser mesh of k-points may change the gradient by up to a quarter, or by 0.04 × 10²¹ V/m² where it is small.", "Where the asymmetry is near 1, Vzz's sign and axis say little.", "The remaining notes are on the crystal's structure and ground state.", "The electrons with a U may settle in several states, and this is the lowest that a search found in this cell.", "The crystal comes out as a metal with its U, which suits insulators: a U favours moments, and an order of charges or orbitals that would open a gap can be missed."]}, "run_times": {"this_property": ["Our DFT code, r²SCAN+U single point with electric field gradients, 2 runs (12 atoms, spin-polarised): 29 s (9×9×9 k-mesh) and 59 s (1,536 k-points) on 16 vCPUs (AMD EPYC).", "Our DFT code, r²SCAN+U single point (12 atoms, 768 k-points, spin-polarised): 39 s on 16 vCPUs (AMD EPYC).", "Together these used 34 vCPU-minutes."]}}